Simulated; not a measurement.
{"material": "amorphous Al₀.₆Si₀.₄O₁.₇ on Si", "family": "amorphous oxides melted in DFT on cubic channels", "design": {"channel": "Si", "host": "Al", "guest": "Si", "share": 0.4, "nitrogen": 0}, "what": "one periodic stack of amorphous Al₀.₆Si₀.₄O₁.₇ and Si(001), with two interfaces", "formula": "Al30O101Si108", "method": "A stack is periodic, with two abrupt interfaces on Si(001), and has no native oxide, interlayer, hydrogen or fixed charge. The insulator has just enough extra anions to take the electrons of the faces' cut bonds. The insulator was first melted and quenched between the faces by the learned potential PET-MAD. It was melted again by Langevin dynamics in r²SCAN (420 eV, Γ point, steps of 3 fs, every mass set to 25 u), for 3.6 ps at 4500 K, and cooled over 8.1 ps. The channel was held as the potential had left it, and its outer three planes were freed below 1100 K. Then r²SCAN relaxed it for up to about eight steps at one k-point, with the channel's inner planes held, and lined up the two sides by the potentials at their atoms. The insulator's edges are medians over 6 cells of the glass alone, which PET-MAD quenched and r²SCAN relaxed. They are from PBE0 with 1/ε∞ of exact exchange, in one snapshot of PET-MAD's zero-point and 300 K vibrations. The channel's edges are HSE06's at r²SCAN's lattice, with the valence edge raised as spin–orbit coupling raises r²SCAN's. The code is our DFT code, but for the channel's lattice and spin–orbit shift and the glass's ε∞, which are VASP's.", "check_against_measurements": {"summary": "This method failed its check, on eight pairs whose measured values were already known, all by internal photoemission in one group. The insulator's conduction edge over the channel's valence edge was 0.46 eV off about its mean miss (root mean square), where 0.35 was asked. The same stacks gave about 0.6 without the DFT melt, and one value for every pair would give 0.22. The edge lay 0.4 eV too low on silicon, on average, with ZrO₂'s 0.9 eV too low, and 0.4 eV too high on Ge and GaAs. Barriers for holes weren't scored. The channel's gap, which the barrier for electrons subtracts, is unchecked, as are the density, the permittivity and the bonds.", "properties": {}}, "caveats": ["The channel's faces keep much of the shape that the potential gave them. In trials, about three quarters of silicon's bonds to the insulator outlasted the DFT melt, and a third of Ge's and GaAs's. A silica-rich glass may melt only in part, as half or more of a silica layer's bonds outlasted it too.", "A stack has a gap if r²SCAN gives it over 0.3 eV at its one k-point. The others are averaged in, and the mean is unsound if they are the majority.", "By our own rule, a cell is partly crystallised if its cations' strongest Bragg peak is over half a perfect crystal's. Glassy ones have 0.15 to 0.4 of it, and some lie between.", "The hybrid's gaps of these glasses can miss those of real films by about 2 eV either way. Silica's is 9.9 eV against a measured 8.9 (Afanas'ev and Stesmans, 2000)."], "against_photoemission": "This very pair wasn't compared. In the check's Al₂O₃ on Si, the insulator's conduction edge over the channel's valence edge is 0.46 eV below the median of 4 series of measurements (whose values span 0.6 eV), and the barrier for holes is 1.09 eV above the median of 6 series of measurements (whose values span 1.0 eV). This design may miss by another amount.", "this_stack": {"electron_barrier_ev": 1.46, "hole_barrier_ev": 5.563, "r2scan_gap_at_one_k_point_ev": 1.255}, "mean_of_all_stacks": {"electron_barrier_ev": 2.005, "hole_barrier_ev": 5.02, "percent_with_a_gap": 100.0}, "partly_crystallised": false, "strongest_bragg_peak_of_the_cations": 0.17, "mean_atom_of_the_channel_faces": {"bonds_to_insulator_anions": 2.062, "bonds_to_insulator_cations": 0.0, "bonds_along_the_face": 0.0, "share_with_under_four_bonds": 0.0}, "largest_force_left_ev_angstrom": 0.082, "without_the_dft_melt": {"electron_barrier_ev": null, "hole_barrier_ev": null, "why_null": "On silicon, melts by this potential put the conduction edges of Al₂O₃, AlN and ZrO₂ 0.9 to 1.7 eV below those from internal photoemission, so such melts' barriers are left null where the cations are mostly Al or mostly Zr."}, "share_of_face_bonds_that_outlasted_the_dft_melt": 0.94, "share_of_insulator_bonds_that_outlasted_it": 0.28, "oxygen_oxygen_bonds": 0, "structure_from_learned_potential": {"lattice_angstrom": [[10.88, 0.0, 0.0], [0.0, 10.88, 0.0], [0.0, 0.0, 31.706]], "sites_fractional": [["Si", 0.0293, 0.0402, 0.4281], ["Si", 0.247, 0.2394, 0.4285], ["Si", 0.9718, 0.4699, 0.4149], ["Si", 0.2631, 0.7759, 0.4295], ["Si", 0.4751, 0.9815, 0.4294], ["Si", 0.7731, 0.268, 0.4305], ["Si", 0.5312, 0.5299, 0.4336], ["Si", 0.7446, 0.7308, 0.424], ["Si", 0.1382, 0.3756, 0.3848], ["Si", 0.3787, 0.1255, 0.3848], ["Si", 0.1257, 0.8837, 0.3867], ["Si", 0.3783, 0.629, 0.3905], ["Si", 0.6252, 0.3768, 0.3897], ["Si", 0.8782, 0.1316, 0.386], ["Si", 0.6273, 0.8795, 0.3879], ["Si", 0.8755, 0.6258, 0.3794], ["Si", 0.0029, 0.2534, 0.3425], ["Si", 0.2509, 0.003, 0.3424], ["Si", 0.0062, 0.7562, 0.3426], ["Si", 0.2573, 0.5081, 0.3441], ["Si", 0.504, 0.2533, 0.3443], ["Si", 0.7521, 0.0028, 0.3443], ["Si", 0.5018, 0.7515, 0.3446], ["Si", 0.7453, 0.494, 0.3419], ["Si", 0.125, 0.125, 0.3002], ["Si", 0.375, 0.375, 0.3002], ["Si", 0.125, 0.625, 0.3002], ["Si", 0.375, 0.875, 0.3002], ["Si", 0.625, 0.125, 0.3002], ["Si", 0.875, 0.375, 0.3002], ["Si", 0.625, 0.625, 0.3002], ["Si", 0.875, 0.875, 0.3002], ["Si", 0.0, 0.0, 0.2574], ["Si", 0.25, 0.25, 0.2574], ["Si", 0.0, 0.5, 0.2574], ["Si", 0.25, 0.75, 0.2574], ["Si", 0.5, 0.0, 0.2574], ["Si", 0.75, 0.25, 0.2574], ["Si", 0.5, 0.5, 0.2574], ["Si", 0.75, 0.75, 0.2574], ["Si", 0.125, 0.375, 0.2145], ["Si", 0.375, 0.125, 0.2145], ["Si", 0.125, 0.875, 0.2145], ["Si", 0.375, 0.625, 0.2145], ["Si", 0.625, 0.375, 0.2145], ["Si", 0.875, 0.125, 0.2145], ["Si", 0.625, 0.875, 0.2145], ["Si", 0.875, 0.625, 0.2145], ["Si", 0.0, 0.25, 0.1716], ["Si", 0.25, 0.0, 0.1716], ["Si", 0.0, 0.75, 0.1716], ["Si", 0.25, 0.5, 0.1716], ["Si", 0.5, 0.25, 0.1716], ["Si", 0.75, 0.0, 0.1716], ["Si", 0.5, 0.75, 0.1716], ["Si", 0.75, 0.5, 0.1716], ["Si", 0.125, 0.125, 0.1287], ["Si", 0.375, 0.375, 0.1287], ["Si", 0.125, 0.625, 0.1287], ["Si", 0.375, 0.875, 0.1287], ["Si", 0.625, 0.125, 0.1287], ["Si", 0.875, 0.375, 0.1287], ["Si", 0.625, 0.625, 0.1287], ["Si", 0.875, 0.875, 0.1287], ["Si", 0.996, 0.0011, 0.085], ["Si", 0.2595, 0.2414, 0.0862], ["Si", 0.0025, 0.4947, 0.0885], ["Si", 0.2514, 0.751, 0.0836], ["Si", 0.5035, 0.993, 0.0836], ["Si", 0.7476, 0.2559, 0.0857], ["Si", 0.4978, 0.5, 0.0836], ["Si", 0.7508, 0.7521, 0.0843], ["Si", 0.1343, 0.3741, 0.0482], ["Si", 0.3684, 0.1056, 0.0403], ["Si", 0.1165, 0.8719, 0.0417], ["Si", 0.3787, 0.6285, 0.0378], ["Si", 0.6223, 0.373, 0.0402], ["Si", 0.8754, 0.1365, 0.043], ["Si", 0.6387, 0.8837, 0.0367], ["Si", 0.8729, 0.6101, 0.0468], ["Si", 0.0292, 0.2391, 0.0044], ["Si", 0.2097, 0.0098, 0.9935], ["Si", 0.008, 0.7169, 0.005], ["Si", 0.2196, 0.5188, 0.0019], ["Si", 0.5094, 0.2221, 0.0024], ["Si", 0.7414, 0.0488, 0.9936], ["Si", 0.5356, 0.7312, 0.997], ["Si", 0.7396, 0.5136, 0.9978], ["O", 0.9241, 0.4735, 0.7774], ["O", 0.4322, 0.3, 0.6282], ["Al", 0.6596, 0.9588, 0.7493], ["Al", 0.3047, 0.1389, 0.7409], ["Al", 0.6331, 0.5538, 0.6172], ["O", 0.9795, 0.0182, 0.4762], ["O", 0.8412, 0.811, 0.6816], ["Al", 0.7387, 0.7741, 0.6419], ["O", 0.9093, 0.7058, 0.7721], ["Al", 0.9919, 0.8546, 0.661], ["Si", 0.4516, 0.6734, 0.8253], ["O", 0.5985, 0.7001, 0.6483], ["O", 0.3461, 0.7662, 0.5295], ["O", 0.6403, 0.6332, 0.4381], ["Al", 0.2897, 0.3643, 0.7715], ["O", 0.1392, 0.7256, 0.9011], ["O", 0.0792, 0.024, 0.7896], ["O", 0.1977, 0.9314, 0.8557], ["O", 0.5426, 0.0699, 0.6391], ["Al", 0.4976, 0.9793, 0.685], ["O", 0.7889, 0.647, 0.6118], ["Al", 0.8098, 0.0996, 0.7994], ["Al", 0.3621, 0.2812, 0.5205], ["Si", 0.1616, 0.5199, 0.7048], ["O", 0.2202, 0.9465, 0.9477], ["O", 0.2321, 0.4336, 0.9547], ["Al", 0.8696, 0.5414, 0.6437], ["O", 0.7965, 0.4797, 0.9526], ["Si", 0.8658, 0.7527, 0.5125], ["O", 0.7573, 0.8278, 0.5341], ["O", 0.2935, 0.4767, 0.7296], ["O", 0.8159, 0.9633, 0.7676], ["O", 0.3454, 0.6018, 0.8004], ["O", 0.0638, 0.6144, 0.8303], ["O", 0.9025, 0.6668, 0.8906], ["O", 0.7266, 0.9135, 0.6112], ["O", 0.3469, 0.7318, 0.6116], ["O", 0.9289, 0.577, 0.6922], ["O", 0.6931, 0.5522, 0.7318], ["O", 0.8156, 0.0595, 0.9499], ["O", 0.5017, 0.4904, 0.4807], ["Al", 0.3263, 0.6338, 0.7485], ["O", 0.6491, 0.0422, 0.5454], ["Al", 0.1788, 0.7133, 0.6235], ["O", 0.6488, 0.1204, 0.7718], ["O", 0.2366, 0.1654, 0.8382], ["O", 0.6284, 0.5018, 0.5662], ["Al", 0.3895, 0.3878, 0.9318], ["O", 0.6579, 0.6175, 0.8974], ["O", 0.473, 0.6547, 0.7215], ["Al", 0.495, 0.2069, 0.6639], ["O", 0.4342, 0.2693, 0.9625], ["O", 0.2199, 0.3921, 0.819], ["Si", 0.0063, 0.6038, 0.7842], ["O", 0.1388, 0.1389, 0.4375], ["O", 0.1591, 0.8496, 0.6556], ["Si", 0.6083, 0.6586, 0.7493], ["Si", 0.5843, 0.2559, 0.7594], ["Al", 0.706, 0.0465, 0.6446], ["O", 0.617, 0.1289, 0.986], ["O", 0.8569, 0.3431, 0.7141], ["O", 0.0071, 0.7252, 0.624], ["O", 0.4373, 0.6554, 0.8744], ["O", 0.3872, 0.4155, 0.5556], ["Al", 0.8138, 0.372, 0.8103], ["O", 0.6831, 0.7892, 0.7456], ["O", 0.6465, 0.6307, 0.9934], ["O", 0.0491, 0.4999, 0.905], ["Al", 0.858, 0.8217, 0.7389], ["O", 0.0937, 0.3993, 0.6874], ["O", 0.3683, 0.9576, 0.5793], ["Al", 0.2557, 0.8775, 0.6963], ["O", 0.8187, 0.432, 0.859], ["O", 0.1426, 0.6732, 0.5665], ["Si", 0.6656, 0.9072, 0.5627], ["Al", 0.1429, 0.8856, 0.9045], ["O", 0.1797, 0.7316, 0.4688], ["Al", 0.9862, 0.2695, 0.741], ["Al", 0.4411, 0.6865, 0.6592], ["Si", 0.0504, 0.6282, 0.8808], ["O", 0.2026, 0.0195, 0.7176], ["O", 0.0196, 0.2362, 0.6201], ["O", 0.4336, 0.8227, 0.8168], ["Al", 0.9861, 0.6276, 0.5787], ["O", 0.2847, 0.1652, 0.5438], ["O", 0.8957, 0.2389, 0.7896], ["Si", 0.1965, 0.0348, 0.8218], ["O", 0.4037, 0.8523, 0.6755], ["Al", 0.8409, 0.5021, 0.7286], ["Si", 0.2541, 0.0398, 0.5659], ["Si", 0.3861, 0.8903, 0.7761], ["Si", 0.0214, 0.0941, 0.6086], ["O", 0.5765, 0.6402, 0.7991], ["Al", 0.6137, 0.14, 0.5036], ["O", 0.3004, 0.3015, 0.4702], ["O", 0.3705, 0.8778, 0.4408], ["O", 0.2291, 0.4289, 0.6156], ["O", 0.7321, 0.2053, 0.4735], ["O", 0.9246, 0.7654, 0.9654], ["Si", 0.4039, 0.8142, 0.572], ["O", 0.4062, 0.1154, 0.6988], ["O", 0.972, 0.0671, 0.559], ["O", 0.3681, 0.3407, 0.8808], ["O", 0.8049, 0.0808, 0.8523], ["O", 0.7565, 0.8595, 0.9064], ["O", 0.0047, 0.3255, 0.9623], ["O", 0.9842, 0.1248, 0.7198], ["O", 0.761, 0.1907, 0.643], ["Si", 0.374, 0.4219, 0.6085], ["O", 0.4585, 0.5317, 0.6312], ["O", 0.4721, 0.5171, 0.9404], ["O", 0.8794, 0.3777, 0.4393], ["Al", 0.5392, 0.4344, 0.5303], ["O", 0.1132, 0.6181, 0.988], ["O", 0.0136, 0.8823, 0.7218], ["Si", 0.0618, 0.0147, 0.7383], ["O", 0.9033, 0.6229, 0.5313], ["O", 0.1181, 0.5955, 0.7484], ["O", 0.9764, 0.9109, 0.9018], ["O", 0.4286, 0.2632, 0.7655], ["O", 0.1884, 0.251, 0.7495], ["O", 0.2212, 0.6233, 0.6732], ["O", 0.3157, 0.0202, 0.7867], ["O", 0.9923, 0.8317, 0.5236], ["O", 0.5511, 0.8146, 0.5701], ["Si", 0.2436, 0.3016, 0.8582], ["O", 0.5261, 0.27, 0.5185], ["Si", 0.5235, 0.6353, 0.9158], ["Al", 0.8243, 0.0065, 0.8986], ["O", 0.9514, 0.9981, 0.6385], ["Al", 0.1885, 0.7638, 0.5225], ["O", 0.1388, 0.2884, 0.8946], ["O", 0.29, 0.8026, 0.7477], ["O", 0.1201, 0.1301, 0.9874], ["O", 0.7305, 0.4513, 0.6497], ["O", 0.5991, 0.2734, 0.7057], ["Al", 0.7869, 0.5285, 0.9001], ["Al", 0.7432, 0.3092, 0.6764], ["O", 0.6623, 0.9782, 0.694], ["O", 0.1727, 0.9525, 0.5303], ["O", 0.5241, 0.0492, 0.4703], ["O", 0.6667, 0.3508, 0.7855], ["Al", 0.0859, 0.3754, 0.6302], ["O", 0.1667, 0.0565, 0.6059], ["O", 0.5, 0.7534, 0.9474], ["Si", 0.8834, 0.797, 0.918], ["Si", 0.0225, 0.9788, 0.5226], ["Si", 0.101, 0.3848, 0.9302], ["O", 0.8386, 0.7611, 0.4625], ["O", 0.4949, 0.9386, 0.7462], ["O", 0.9827, 0.4864, 0.6084]]}, "structure_after_r2scan_melt": {"lattice_angstrom": [[10.88, 0.0, 0.0], [0.0, 10.88, 0.0], [0.0, 0.0, 31.706]], "sites_fractional": [["Si", 0.0203, 0.0326, 0.4309], ["Si", 0.2328, 0.2262, 0.4254], ["Si", 0.9713, 0.4826, 0.4265], ["Si", 0.2633, 0.7656, 0.4315], ["Si", 0.4646, 0.9774, 0.4275], ["Si", 0.7634, 0.2728, 0.4294], ["Si", 0.5088, 0.5337, 0.4222], ["Si", 0.7365, 0.7201, 0.4263], ["Si", 0.1292, 0.3821, 0.389], ["Si", 0.3637, 0.1152, 0.3817], ["Si", 0.1181, 0.8729, 0.3903], ["Si", 0.3696, 0.6395, 0.3815], ["Si", 0.6147, 0.3743, 0.3875], ["Si", 0.8717, 0.1275, 0.3886], ["Si", 0.6272, 0.8777, 0.3902], ["Si", 0.8718, 0.6196, 0.3814], ["Si", 0.0016, 0.2537, 0.3448], ["Si", 0.2392, 0.9894, 0.3423], ["Si", 0.9999, 0.7529, 0.3432], ["Si", 0.2488, 0.5039, 0.3434], ["Si", 0.4955, 0.2454, 0.3428], ["Si", 0.7504, 0.9992, 0.3454], ["Si", 0.5068, 0.7577, 0.3418], ["Si", 0.7435, 0.4915, 0.3424], ["Si", 0.125, 0.125, 0.3002], ["Si", 0.375, 0.375, 0.3002], ["Si", 0.125, 0.625, 0.3002], ["Si", 0.375, 0.875, 0.3002], ["Si", 0.625, 0.125, 0.3002], ["Si", 0.875, 0.375, 0.3002], ["Si", 0.625, 0.625, 0.3002], ["Si", 0.875, 0.875, 0.3002], ["Si", 0.0, 0.0, 0.2574], ["Si", 0.25, 0.25, 0.2574], ["Si", 0.0, 0.5, 0.2574], ["Si", 0.25, 0.75, 0.2574], ["Si", 0.5, 0.0, 0.2574], ["Si", 0.75, 0.25, 0.2574], ["Si", 0.5, 0.5, 0.2574], ["Si", 0.75, 0.75, 0.2574], ["Si", 0.125, 0.375, 0.2145], ["Si", 0.375, 0.125, 0.2145], ["Si", 0.125, 0.875, 0.2145], ["Si", 0.375, 0.625, 0.2145], ["Si", 0.625, 0.375, 0.2145], ["Si", 0.875, 0.125, 0.2145], ["Si", 0.625, 0.875, 0.2145], ["Si", 0.875, 0.625, 0.2145], ["Si", 0.0, 0.25, 0.1716], ["Si", 0.25, 0.0, 0.1716], ["Si", 0.0, 0.75, 0.1716], ["Si", 0.25, 0.5, 0.1716], ["Si", 0.5, 0.25, 0.1716], ["Si", 0.75, 0.0, 0.1716], ["Si", 0.5, 0.75, 0.1716], ["Si", 0.75, 0.5, 0.1716], ["Si", 0.125, 0.125, 0.1287], ["Si", 0.375, 0.375, 0.1287], ["Si", 0.125, 0.625, 0.1287], ["Si", 0.375, 0.875, 0.1287], ["Si", 0.625, 0.125, 0.1287], ["Si", 0.875, 0.375, 0.1287], ["Si", 0.625, 0.625, 0.1287], ["Si", 0.875, 0.875, 0.1287], ["Si", 0.9971, 0.9959, 0.0858], ["Si", 0.2492, 0.2519, 0.0853], ["Si", 0.9945, 0.5, 0.0862], ["Si", 0.2531, 0.7512, 0.0827], ["Si", 0.5048, 0.9982, 0.0858], ["Si", 0.7512, 0.2497, 0.0877], ["Si", 0.4916, 0.5066, 0.0861], ["Si", 0.7495, 0.7559, 0.0833], ["Si", 0.1168, 0.3793, 0.0441], ["Si", 0.3846, 0.1295, 0.0447], ["Si", 0.1204, 0.8735, 0.0398], ["Si", 0.3712, 0.6223, 0.0368], ["Si", 0.626, 0.3812, 0.0489], ["Si", 0.8724, 0.1249, 0.044], ["Si", 0.6284, 0.8839, 0.0375], ["Si", 0.8786, 0.6276, 0.0404], ["Si", 0.0123, 0.2327, 0.0029], ["Si", 0.1985, 0.0094, 0.9873], ["Si", 0.0261, 0.7266, 0.9971], ["Si", 0.2193, 0.5102, 0.997], ["Si", 0.5256, 0.243, 0.0078], ["Si", 0.7345, 0.0412, 0.9955], ["Si", 0.5263, 0.726, 0.9982], ["Si", 0.7316, 0.5161, 0.0023], ["O", 0.5343, 0.3229, 0.7979], ["O", 0.0535, 0.041, 0.6634], ["Al", 0.6908, 0.0202, 0.7228], ["Al", 0.9424, 0.0044, 0.7506], ["Al", 0.6203, 0.2212, 0.6117], ["O", 0.7152, 0.0784, 0.604], ["O", 0.7062, 0.4967, 0.5126], ["Al", 0.4707, 0.5467, 0.6153], ["O", 0.5698, 0.5337, 0.8156], ["Al", 0.5625, 0.3736, 0.6899], ["Si", 0.4636, 0.0238, 0.8631], ["O", 0.3065, 0.8978, 0.7651], ["O", 0.9988, 0.6769, 0.5354], ["O", 0.6216, 0.6276, 0.4344], ["Al", 0.3094, 0.2551, 0.7165], ["O", 0.3022, 0.7457, 0.8987], ["O", 0.2179, 0.9628, 0.9413], ["O", 0.8436, 0.8846, 0.8886], ["O", 0.4601, 0.2082, 0.6087], ["Al", 0.2922, 0.0347, 0.8006], ["O", 0.4224, 0.7055, 0.6201], ["Al", 0.8344, 0.0708, 0.8989], ["Al", 0.4312, 0.1691, 0.496], ["Si", 0.8251, 0.7091, 0.6508], ["O", 0.332, 0.0446, 0.0061], ["O", 0.2555, 0.4085, 0.9614], ["Al", 0.0572, 0.5856, 0.6322], ["O", 0.7602, 0.4379, 0.9589], ["Si", 0.6464, 0.5932, 0.5485], ["O", 0.7919, 0.832, 0.617], ["O", 0.2323, 0.4815, 0.8024], ["O", 0.6748, 0.1463, 0.7616], ["O", 0.9681, 0.5378, 0.8252], ["O", 0.5175, 0.6659, 0.8747], ["O", 0.9366, 0.6529, 0.8957], ["O", 0.4299, 0.726, 0.705], ["O", 0.3482, 0.477, 0.5925], ["O", 0.7699, 0.4036, 0.786], ["O", 0.0188, 0.4676, 0.7482], ["O", 0.8015, 0.0224, 0.9507], ["O", 0.4362, 0.5081, 0.4657], ["Al", 0.1714, 0.5389, 0.7569], ["O", 0.54, 0.6931, 0.5398], ["Al", 0.1194, 0.6029, 0.5054], ["O", 0.3173, 0.1488, 0.7575], ["O", 0.3184, 0.9751, 0.8585], ["O", 0.4683, 0.2706, 0.7183], ["Al", 0.3905, 0.4061, 0.9298], ["O", 0.4536, 0.0881, 0.8148], ["O", 0.2146, 0.3979, 0.7177], ["Al", 0.4962, 0.1471, 0.7632], ["O", 0.4755, 0.2985, 0.9622], ["O", 0.1123, 0.2852, 0.8311], ["Si", 0.563, 0.6905, 0.8279], ["O", 0.1267, 0.133, 0.4436], ["O", 0.2473, 0.8806, 0.6863], ["Si", 0.0629, 0.392, 0.7055], ["Si", 0.6266, 0.4346, 0.7801], ["Al", 0.4692, 0.7927, 0.5747], ["O", 0.6244, 0.1485, 0.9825], ["O", 0.6041, 0.4835, 0.7326], ["O", 0.1812, 0.6678, 0.6501], ["O", 0.4975, 0.122, 0.8981], ["O", 0.224, 0.2846, 0.5887], ["Al", 0.318, 0.7359, 0.6627], ["O", 0.4885, 0.5059, 0.6675], ["O", 0.6337, 0.624, 0.9896], ["O", 0.8946, 0.4144, 0.89], ["Al", 0.4712, 0.8346, 0.7482], ["O", 0.0192, 0.472, 0.6677], ["O", 0.356, 0.1033, 0.5373], ["Al", 0.2049, 0.0195, 0.6597], ["O", 0.4753, 0.7505, 0.7945], ["O", 0.9937, 0.533, 0.4768], ["Si", 0.681, 0.9396, 0.623], ["Al", 0.2246, 0.8816, 0.8944], ["O", 0.2042, 0.6944, 0.4719], ["Al", 0.7699, 0.1451, 0.8047], ["Al", 0.5726, 0.6326, 0.6982], ["Si", 0.9819, 0.5267, 0.8745], ["O", 0.8418, 0.6537, 0.7615], ["O", 0.5311, 0.9886, 0.7396], ["O", 0.5546, 0.9092, 0.8661], ["Al", 0.8951, 0.7678, 0.5698], ["O", 0.2744, 0.1765, 0.6666], ["O", 0.138, 0.057, 0.8131], ["Si", 0.0431, 0.1519, 0.8316], ["O", 0.8628, 0.0834, 0.7082], ["Al", 0.4861, 0.3996, 0.8459], ["Si", 0.3165, 0.1936, 0.6141], ["Si", 0.1931, 0.8395, 0.737], ["Si", 0.9552, 0.1473, 0.6734], ["O", 0.7005, 0.751, 0.828], ["Al", 0.6631, 0.3359, 0.5183], ["O", 0.3172, 0.2654, 0.4684], ["O", 0.3664, 0.8722, 0.4456], ["O", 0.0971, 0.4989, 0.5869], ["O", 0.7122, 0.2454, 0.4773], ["O", 0.0757, 0.847, 0.8794], ["Si", 0.2768, 0.9914, 0.5544], ["O", 0.0679, 0.9127, 0.7442], ["O", 0.9185, 0.9142, 0.5548], ["O", 0.3329, 0.384, 0.8659], ["O", 0.7417, 0.0561, 0.8486], ["O", 0.9714, 0.8031, 0.9561], ["O", 0.9502, 0.2881, 0.9595], ["O", 0.9037, 0.2062, 0.6316], ["O", 0.6685, 0.9621, 0.6723], ["Si", 0.2203, 0.4308, 0.5752], ["O", 0.3371, 0.8598, 0.5574], ["O", 0.4227, 0.5584, 0.9362], ["O", 0.8717, 0.377, 0.4369], ["Al", 0.3661, 0.403, 0.4956], ["O", 0.1251, 0.6221, 0.9797], ["O", 0.7799, 0.6662, 0.5531], ["Si", 0.787, 0.7697, 0.7385], ["O", 0.6005, 0.5084, 0.5867], ["O", 0.8654, 0.7794, 0.6947], ["O", 0.966, 0.13, 0.8733], ["O", 0.5436, 0.369, 0.8946], ["O", 0.9275, 0.128, 0.7916], ["O", 0.6938, 0.6443, 0.66], ["O", 0.8021, 0.9134, 0.7564], ["O", 0.9688, 0.9922, 0.477], ["O", 0.1399, 0.9919, 0.5367], ["Si", 0.1944, 0.4085, 0.8446], ["O", 0.2296, 0.4653, 0.5216], ["Si", 0.4274, 0.692, 0.9155], ["Al", 0.7104, 0.8853, 0.8573], ["O", 0.0276, 0.2503, 0.7032], ["Al", 0.8635, 0.6168, 0.5047], ["O", 0.1238, 0.4853, 0.881], ["O", 0.1819, 0.6903, 0.7418], ["O", 0.1141, 0.1339, 0.9875], ["O", 0.5662, 0.8973, 0.5969], ["O", 0.2666, 0.045, 0.607], ["Al", 0.5847, 0.234, 0.9228], ["Al", 0.8906, 0.5167, 0.7804], ["O", 0.6567, 0.2929, 0.658], ["O", 0.9427, 0.1428, 0.5441], ["O", 0.5051, 0.0601, 0.4675], ["O", 0.7538, 0.2306, 0.9134], ["Al", 0.8389, 0.1725, 0.5828], ["O", 0.4958, 0.3114, 0.5163], ["O", 0.4874, 0.7798, 0.9518], ["Si", 0.9618, 0.7974, 0.9053], ["Si", 0.993, 0.0127, 0.5271], ["Si", 0.8414, 0.3432, 0.9307], ["O", 0.8086, 0.7281, 0.4712], ["O", 0.6385, 0.7522, 0.7328], ["O", 0.7129, 0.2745, 0.5679]]}, "structure_after_r2scan": {"lattice_angstrom": [[10.88, 0.0, 0.0], [0.0, 10.88, 0.0], [0.0, 0.0, 31.706]], "sites_fractional": [["Si", 0.0234, 0.0256, 0.4316], ["Si", 0.2385, 0.2191, 0.4263], ["Si", 0.9742, 0.4756, 0.4265], ["Si", 0.2675, 0.7608, 0.4322], ["Si", 0.4694, 0.9708, 0.4289], ["Si", 0.7624, 0.2724, 0.4306], ["Si", 0.5121, 0.5299, 0.4233], ["Si", 0.7374, 0.714, 0.4282], ["Si", 0.1325, 0.3754, 0.3893], ["Si", 0.3723, 0.111, 0.3828], ["Si", 0.1219, 0.8717, 0.3907], ["Si", 0.3719, 0.635, 0.3831], ["Si", 0.6182, 0.3725, 0.387], ["Si", 0.8728, 0.1256, 0.39], ["Si", 0.6298, 0.8729, 0.3912], ["Si", 0.8745, 0.6178, 0.3825], ["Si", 1.0, 0.2501, 0.3451], ["Si", 0.2415, 0.9914, 0.3423], ["Si", 0.0009, 0.7505, 0.3439], ["Si", 0.2501, 0.501, 0.3434], ["Si", 0.4974, 0.2464, 0.3433], ["Si", 0.75, 0.9997, 0.3455], ["Si", 0.505, 0.7561, 0.343], ["Si", 0.7448, 0.4936, 0.3419], ["Si", 0.125, 0.125, 0.3002], ["Si", 0.375, 0.375, 0.3002], ["Si", 0.125, 0.625, 0.3002], ["Si", 0.375, 0.875, 0.3002], ["Si", 0.625, 0.125, 0.3002], ["Si", 0.875, 0.375, 0.3002], ["Si", 0.625, 0.625, 0.3002], ["Si", 0.875, 0.875, 0.3002], ["Si", 0.0, 0.0, 0.2574], ["Si", 0.25, 0.25, 0.2574], ["Si", 0.0, 0.5, 0.2574], ["Si", 0.25, 0.75, 0.2574], ["Si", 0.5, 0.0, 0.2574], ["Si", 0.75, 0.25, 0.2574], ["Si", 0.5, 0.5, 0.2574], ["Si", 0.75, 0.75, 0.2574], ["Si", 0.125, 0.375, 0.2145], ["Si", 0.375, 0.125, 0.2145], ["Si", 0.125, 0.875, 0.2145], ["Si", 0.375, 0.625, 0.2145], ["Si", 0.625, 0.375, 0.2145], ["Si", 0.875, 0.125, 0.2145], ["Si", 0.625, 0.875, 0.2145], ["Si", 0.875, 0.625, 0.2145], ["Si", 0.0, 0.25, 0.1716], ["Si", 0.25, 0.0, 0.1716], ["Si", 0.0, 0.75, 0.1716], ["Si", 0.25, 0.5, 0.1716], ["Si", 0.5, 0.25, 0.1716], ["Si", 0.75, 0.0, 0.1716], ["Si", 0.5, 0.75, 0.1716], ["Si", 0.75, 0.5, 0.1716], ["Si", 0.125, 0.125, 0.1287], ["Si", 0.375, 0.375, 0.1287], ["Si", 0.125, 0.625, 0.1287], ["Si", 0.375, 0.875, 0.1287], ["Si", 0.625, 0.125, 0.1287], ["Si", 0.875, 0.375, 0.1287], ["Si", 0.625, 0.625, 0.1287], ["Si", 0.875, 0.875, 0.1287], ["Si", 0.9987, 0.9966, 0.0847], ["Si", 0.2503, 0.2509, 0.0855], ["Si", 0.9982, 0.4997, 0.0856], ["Si", 0.2531, 0.7506, 0.0833], ["Si", 0.5061, 0.9954, 0.0858], ["Si", 0.7528, 0.2504, 0.0874], ["Si", 0.4921, 0.5058, 0.0861], ["Si", 0.7536, 0.7536, 0.0828], ["Si", 0.1239, 0.3766, 0.0433], ["Si", 0.3885, 0.1302, 0.0456], ["Si", 0.1242, 0.874, 0.0403], ["Si", 0.3741, 0.6246, 0.0373], ["Si", 0.6312, 0.386, 0.0488], ["Si", 0.8751, 0.1285, 0.0432], ["Si", 0.633, 0.8845, 0.0373], ["Si", 0.8827, 0.6261, 0.0397], ["Si", 0.0197, 0.2314, 0.0017], ["Si", 0.2043, 0.0064, 0.988], ["Si", 0.0277, 0.7284, 0.9964], ["Si", 0.2232, 0.5103, 0.9964], ["Si", 0.5288, 0.2456, 0.0086], ["Si", 0.738, 0.0417, 0.9944], ["Si", 0.532, 0.7303, 0.9986], ["Si", 0.7319, 0.5176, 0.0032], ["O", 0.5457, 0.3191, 0.8022], ["O", 0.0603, 0.0296, 0.6638], ["Al", 0.7033, 0.008, 0.7253], ["Al", 0.9509, 0.9994, 0.7548], ["Al", 0.6273, 0.2123, 0.6135], ["O", 0.7207, 0.0676, 0.604], ["O", 0.7135, 0.4902, 0.5149], ["Al", 0.4781, 0.5355, 0.6179], ["O", 0.5983, 0.5281, 0.8188], ["Al", 0.5735, 0.3637, 0.6932], ["Si", 0.4758, 0.0224, 0.8632], ["O", 0.3154, 0.8852, 0.7678], ["O", 0.006, 0.6646, 0.5377], ["O", 0.6218, 0.6223, 0.4378], ["Al", 0.3159, 0.2445, 0.718], ["O", 0.3206, 0.7412, 0.8953], ["O", 0.2263, 0.9466, 0.9434], ["O", 0.8561, 0.8946, 0.8854], ["O", 0.4672, 0.1998, 0.6113], ["Al", 0.3015, 0.0248, 0.8022], ["O", 0.4299, 0.6928, 0.6226], ["Al", 0.8413, 0.0777, 0.898], ["Al", 0.4358, 0.1612, 0.4987], ["Si", 0.8364, 0.7039, 0.6533], ["O", 0.3368, 0.0545, 0.0046], ["O", 0.261, 0.4163, 0.9594], ["Al", 0.0656, 0.577, 0.6348], ["O", 0.7619, 0.4354, 0.9609], ["Si", 0.6546, 0.5874, 0.5508], ["O", 0.806, 0.8248, 0.6203], ["O", 0.2438, 0.4809, 0.8043], ["O", 0.6814, 0.1417, 0.7609], ["O", 0.9757, 0.5303, 0.8246], ["O", 0.5446, 0.6667, 0.8774], ["O", 0.9388, 0.6594, 0.8929], ["O", 0.4404, 0.7164, 0.7069], ["O", 0.3554, 0.4648, 0.5955], ["O", 0.7832, 0.3668, 0.7909], ["O", 0.0294, 0.454, 0.7494], ["O", 0.8008, 0.0234, 0.9489], ["O", 0.4364, 0.4986, 0.4658], ["Al", 0.1803, 0.5304, 0.7586], ["O", 0.5475, 0.6851, 0.5419], ["Al", 0.125, 0.595, 0.506], ["O", 0.3244, 0.1329, 0.757], ["O", 0.3318, 0.9718, 0.8604], ["O", 0.4766, 0.2621, 0.7211], ["Al", 0.3996, 0.4102, 0.9304], ["O", 0.4627, 0.0804, 0.8146], ["O", 0.222, 0.3869, 0.7187], ["Al", 0.5052, 0.133, 0.7626], ["O", 0.4784, 0.2972, 0.9627], ["O", 0.1236, 0.2885, 0.8342], ["Si", 0.5856, 0.6872, 0.8297], ["O", 0.1313, 0.127, 0.4438], ["O", 0.2549, 0.8709, 0.6883], ["Si", 0.0709, 0.3796, 0.7059], ["Si", 0.6409, 0.4227, 0.7839], ["Al", 0.4743, 0.7833, 0.5774], ["O", 0.6301, 0.1518, 0.9825], ["O", 0.6263, 0.4683, 0.7355], ["O", 0.1911, 0.6548, 0.6528], ["O", 0.5076, 0.1243, 0.8972], ["O", 0.2309, 0.2724, 0.5899], ["Al", 0.3266, 0.7231, 0.6657], ["O", 0.5031, 0.4969, 0.6713], ["O", 0.6392, 0.6271, 0.9891], ["O", 0.8978, 0.4225, 0.8924], ["Al", 0.4845, 0.8211, 0.7506], ["O", 0.0222, 0.4593, 0.6685], ["O", 0.3616, 0.0902, 0.5395], ["Al", 0.2131, 0.0104, 0.662], ["O", 0.4863, 0.7347, 0.7969], ["O", 0.9975, 0.5292, 0.4764], ["Si", 0.6916, 0.932, 0.6253], ["Al", 0.2389, 0.8759, 0.8953], ["O", 0.2115, 0.6863, 0.4729], ["Al", 0.7818, 0.1756, 0.8026], ["Al", 0.5846, 0.6248, 0.699], ["Si", 0.9856, 0.5306, 0.8746], ["O", 0.8334, 0.6254, 0.7628], ["O", 0.5426, 0.9745, 0.7422], ["O", 0.573, 0.9132, 0.8655], ["Al", 0.9066, 0.7564, 0.5736], ["O", 0.2841, 0.1672, 0.6676], ["O", 0.15, 0.0565, 0.8157], ["Si", 0.0548, 0.1536, 0.8333], ["O", 0.8728, 0.0721, 0.711], ["Al", 0.4941, 0.4001, 0.8483], ["Si", 0.3241, 0.1817, 0.6151], ["Si", 0.2015, 0.8324, 0.7391], ["Si", 0.9618, 0.1352, 0.6744], ["O", 0.7157, 0.7577, 0.8254], ["Al", 0.6631, 0.331, 0.5204], ["O", 0.3194, 0.2568, 0.4706], ["O", 0.3692, 0.867, 0.4465], ["O", 0.1051, 0.4896, 0.5902], ["O", 0.7109, 0.2455, 0.4776], ["O", 0.089, 0.8474, 0.8794], ["Si", 0.2788, 0.981, 0.5566], ["O", 0.0782, 0.9092, 0.7468], ["O", 0.9272, 0.901, 0.5557], ["O", 0.3406, 0.3872, 0.8692], ["O", 0.755, 0.0707, 0.8452], ["O", 0.9754, 0.803, 0.9548], ["O", 0.9566, 0.2914, 0.9595], ["O", 0.9091, 0.1948, 0.6327], ["O", 0.6798, 0.9552, 0.6745], ["Si", 0.2279, 0.4211, 0.5773], ["O", 0.3385, 0.849, 0.5597], ["O", 0.435, 0.5612, 0.9374], ["O", 0.8717, 0.3737, 0.4385], ["Al", 0.3696, 0.3952, 0.497], ["O", 0.1255, 0.6203, 0.9812], ["O", 0.7872, 0.6593, 0.5557], ["Si", 0.7948, 0.7534, 0.7422], ["O", 0.6082, 0.5016, 0.5886], ["O", 0.877, 0.7628, 0.6986], ["O", 0.9789, 0.1341, 0.8758], ["O", 0.5532, 0.371, 0.8964], ["O", 0.9418, 0.1334, 0.7927], ["O", 0.7078, 0.6337, 0.6618], ["O", 0.8126, 0.9008, 0.7597], ["O", 0.9753, 0.98, 0.4778], ["O", 0.1437, 0.9854, 0.5378], ["Si", 0.2036, 0.4115, 0.8473], ["O", 0.2342, 0.4567, 0.5245], ["Si", 0.4445, 0.6911, 0.915], ["Al", 0.7258, 0.8995, 0.8518], ["O", 0.0354, 0.2376, 0.7041], ["Al", 0.8694, 0.6094, 0.5061], ["O", 0.1292, 0.4925, 0.8817], ["O", 0.1893, 0.684, 0.7434], ["O", 0.1126, 0.1254, 0.9845], ["O", 0.5734, 0.8857, 0.601], ["O", 0.2723, 0.034, 0.6087], ["Al", 0.5923, 0.2331, 0.9243], ["Al", 0.8988, 0.4937, 0.7811], ["O", 0.6623, 0.2805, 0.6603], ["O", 0.9456, 0.1333, 0.5435], ["O", 0.5108, 0.0562, 0.4684], ["O", 0.7601, 0.2343, 0.9128], ["Al", 0.845, 0.1647, 0.5834], ["O", 0.4961, 0.3053, 0.5189], ["O", 0.4951, 0.7844, 0.952], ["Si", 0.9683, 0.8029, 0.9032], ["Si", 0.9969, 0.0018, 0.528], ["Si", 0.8461, 0.3473, 0.932], ["O", 0.8124, 0.7202, 0.4723], ["O", 0.6472, 0.7437, 0.734], ["O", 0.7176, 0.2658, 0.5688]]}, "definitions": "The barrier for holes is the channel's valence edge less the insulator's, and that for electrons is the insulator's conduction edge less the channel's. By our own rule, the glass's valence edge passes over one filled level for every 20 anions, which in oxides usually puts it 0.2 to 0.7 eV under the highest, and with nitrogen can put it further. Its conduction edge passes over up to as many empty levels that are spread over fewer than ten atoms.", "run_times": ["r²SCAN and HSE06 on the channel's crystal in our DFT code (8 atoms): 26 s on 16 vCPUs (Intel Xeon).", "melt, quench and vibrations of the glass with PET-MAD, 6 runs (116 atoms): 2,317 to 2,415 s each on 4 vCPUs (AMD EPYC).", "r²SCAN relaxation of the glass in our DFT code, 6 runs (116 atoms): 118 to 211 s each on 16 vCPUs (AMD EPYC, Intel Xeon).", "levels of the glass in our DFT code, once with HSE06 and twice with dielectric-dependent PBE0, 6 runs (116 atoms): 167 to 314 s each on 16 vCPUs (AMD EPYC, Intel Xeon).", "melt and quench of the insulator on the channel with PET-MAD, 4 runs (239 atoms): 591 to 887 s each on 16 vCPUs (Intel Xeon).", "r²SCAN dynamics of the stack in our DFT code, 156 runs (239 atoms): 375 to 2,067 s each on 16 vCPUs (AMD EPYC, Intel Xeon).", "r²SCAN relaxation of the stack in our DFT code, 8 runs (239 atoms): 81 to 166 s each on 16 vCPUs (AMD EPYC)."]}